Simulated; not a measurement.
{"formula": "Hf2ZrPd4Sb4", "space_group": "Pm", "property": "electric field gradients and quadrupole couplings", "method": {"name": "r²SCAN", "program": "our DFT code", "known_error": "In our tests on 74 crystals, 83 quadrupole couplings of various elements lay typically 10% from the measured ones, and within 25% four times in five, though small ones can be far off."}, "notes": ["The gradients are for atoms at rest. Vzz is the tensor's principal value of largest size. A coupling is the size of eQVzz/h, for the isotope's tabulated quadrupole moment Q (Stone, IAEA, INDC(NDS)-0833, 2021). A site's number counts its element's sites in the structure's order.", "Spin–orbit coupling is left out, which can move the gradients at and beside Hf and Sb. In our tests it moved some heavy elements' by next to nothing, and Bi's in Bi₂Se₃ by over half."], "caution": "Some of these results are doubtful; see the notes after them.", "structure": {"cell": {"a": 6.895, "b": 4.169, "c": 7.966, "beta": 90.8}, "sites": [["Hf", "1a", 0, 0, 0], ["Hf", "1b", 0.4355, 0.5, 0.4999], ["Zr", "1a", 0.5131, 0, 0.9], ["Pd", "1a", 0.1174, 0, 0.6381], ["Pd", "1a", 0.5822, 0, 0.2684], ["Pd", "1b", 0.3437, 0.5, 0.1403], ["Pd", "1b", 0.8227, 0.5, 0.7724], ["Sb", "1a", 0.1846, 0, 0.3164], ["Sb", "1a", 0.724, 0, 0.5794], ["Sb", "1b", 0.2254, 0.5, 0.8206], ["Sb", "1b", 0.7429, 0.5, 0.1062]], "relaxed_in": "r²SCAN", "starting_structure": "a calculated one from the Open Quantum Materials Database"}, "values": {"sites": {"Hf1": {"Vzz_1e21_V_per_m2": -8.64, "asymmetry": 0.57, "isotope": "177Hf", "quadrupole_coupling_size_MHz": 704, "highest_NQR_line_MHz": 146}, "Hf2": {"Vzz_1e21_V_per_m2": 11.7, "asymmetry": 0.94, "isotope": "177Hf", "quadrupole_coupling_size_MHz": 953, "highest_NQR_line_MHz": 185}, "Zr": {"Vzz_1e21_V_per_m2": -2.3, "asymmetry": 0.75, "isotope": "91Zr", "quadrupole_coupling_size_MHz": 9.8, "highest_NQR_line_MHz": 2.7}, "Pd1": {"Vzz_1e21_V_per_m2": -2.9, "asymmetry": 0.18, "isotope": "105Pd", "quadrupole_coupling_size_MHz": 46.3, "highest_NQR_line_MHz": 13.8}, "Pd2": {"Vzz_1e21_V_per_m2": -2.91, "asymmetry": 0.4, "isotope": "105Pd", "quadrupole_coupling_size_MHz": 46.4, "highest_NQR_line_MHz": 13.5}, "Pd3": {"Vzz_1e21_V_per_m2": 3.49, "asymmetry": 0.23, "isotope": "105Pd", "quadrupole_coupling_size_MHz": 55.7, "highest_NQR_line_MHz": 16.5}, "Pd4": {"Vzz_1e21_V_per_m2": 2.17, "asymmetry": 0.8, "isotope": "105Pd", "quadrupole_coupling_size_MHz": 34.7, "highest_NQR_line_MHz": 9.48}, "Sb1": {"Vzz_1e21_V_per_m2": -22.3, "asymmetry": 0.77, "Vzz_axis": "towards a neighbouring Hf", "isotope": "121Sb", "quadrupole_coupling_size_MHz": 292, "highest_NQR_line_MHz": 80.3}, "Sb2": {"Vzz_1e21_V_per_m2": 4.96, "asymmetry": 0.47, "Vzz_axis": "at 42° to its shortest bond (to Pd)", "isotope": "121Sb", "quadrupole_coupling_size_MHz": 65.1, "highest_NQR_line_MHz": 18.8}, "Sb3": {"Vzz_1e21_V_per_m2": 7.31, "asymmetry": 0.44, "Vzz_axis": "at 53° to its shortest bond (to Pd)", "isotope": "121Sb", "quadrupole_coupling_size_MHz": 96.0, "highest_NQR_line_MHz": 27.8}, "Sb4": {"Vzz_1e21_V_per_m2": 16.8, "asymmetry": 0.11, "Vzz_axis": "towards a neighbouring Pd", "isotope": "121Sb", "quadrupole_coupling_size_MHz": 221, "highest_NQR_line_MHz": 66.2}}}, "ground_state": {"method": "r²SCAN", "program": "our DFT code", "energy_above_hull_meV_per_atom": 97, "magnetic_order": "none"}, "notes_on_the_results": {"notes": ["By Löwdin's projections, Sb1's p orbital along the axis of Vzz holds 1.31 electrons, and the two across it 1.15 each on average; Sb3's p orbital along the axis of Vzz holds 1.22 electrons, and the two across it 1.26 each on average; Sb4's p orbital along the axis of Vzz holds 1.13 electrons, and the two across it 1.25 each on average. These counts move charge from anions to cations, so they compare only between sites with like neighbours, and to about 0.03 electron. In our tests an imbalance of under 0.2 electron followed the gradient poorly.", "The gradient at Pd1, Pd2, Pd3 and Pd4 is what is left of large parts that cancel. In our repeats of gradients over 0.3 × 10²¹ V/m² that passed our other checks, our DFT code's and VASP's sizes differed by over a quarter at 3 of 36 sites of Pd and 12 of 55 of Pt.", "At Hf1, Hf2, Zr, Pd1, Pd2, Pd3 and Pd4, a coarser mesh of k-points may change the gradient by up to a quarter, or by 0.04 × 10²¹ V/m² where it is small.", "Where the asymmetry is near 1, Vzz's sign and axis say little."]}, "run_times": {"this_property": ["Our DFT code, r²SCAN single point with electric field gradients, 2 runs (11 atoms): 28 s (378 k-points) and 49 s (792 k-points) on 16 vCPUs (AMD EPYC).", "Our DFT code, r²SCAN single point (11 atoms, 378 k-points): 39 s on 16 vCPUs (AMD EPYC).", "Together these used 31 vCPU-minutes."]}}